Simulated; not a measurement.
{"formula": "Ir4GaAl3", "space_group": "P4/mmm", "property": "electric field gradients and quadrupole couplings", "method": {"name": "r²SCAN", "program": "dft", "known_error": "In our tests on 74 crystals, 83 quadrupole couplings of various elements lay typically 10% from the measured ones, and within 25% four times in five, though small ones can be far off."}, "notes": ["Spin–orbit coupling is left out, which can move the gradients at and beside Ir. In our tests it moved some heavy elements' by next to nothing, and Bi's in Bi₂Se₃ by over half."], "caution": "Some of these results are doubtful; see the notes after them.", "structure": {"cell": {"a": 3.002, "c": 12}, "sites": [["Ir", "2g", 0, 0, 0.1266], ["Ir", "2g", 0, 0, 0.3755], ["Ga", "1c", 0.5, 0.5, 0], ["Al", "1d", 0.5, 0.5, 0.5], ["Al", "2h", 0.5, 0.5, 0.2511]], "relaxed_in": "r²SCAN", "starting_structure": "a calculated one from the Alexandria database"}, "values": {"sites": null}, "ground_state": {"method": "r²SCAN", "program": "dft", "energy_above_hull_meV_per_atom": 6, "magnetic_order": "none"}, "notes_on_the_results": {"notes": ["The gradients are for atoms at rest. Vzz is the tensor's principal value of largest size, in 10²¹ V/m², and η its asymmetry. C_Q is the size of eQVzz/h, for ¹⁹¹Ir, which has spin 3/2 and Q = +816 mb (Stone, IAEA, INDC(NDS)-0833, 2021). A site's number counts its element's sites in the structure's order. None is given as a value, since a gradient at Ir didn't settle.", "At Ir1, Vzz = −0.28 along c and η = 0, so ¹⁹¹Ir has C_Q = 5.56 MHz and its NQR line at 2.78 MHz. A coarser mesh of k-points changes it by 23%.", "The gradient at Ir2 didn't settle, since its Vzz of about −0.38 changes by 0.20 on a coarser mesh of k-points.", "By Löwdin's projections, Ir1's d orbitals hold 8.18 electrons, and dxy + dx²−y² − (dxz + dyz)/2 − dz² is 0.00, with z along the axis of Vzz. These counts move charge from anions to cations, so they compare only between sites with like neighbours, and to about 0.03 electron. A positive imbalance makes Vzz more positive, but uneven p orbitals, which aren't counted, often outweigh it.", "Vzz at other sites: Ga −0.68, Al1 under 0.005 in size, Al2 +0.12.", "At another element's site that isn't called unsure, a coarser mesh of k-points may change the gradient by up to a quarter, or by 0.04 × 10²¹ V/m² where it is small."]}, "run_times": {"this_property": ["r²SCAN single point with electric field gradients (8 atoms, 3,610 k-points, 800 eV cutoff): 40 s on 16 vCPUs (AMD EPYC).", "r²SCAN single point with electric field gradients (8 atoms, 1,734 k-points, 800 eV cutoff): 85 s on 4 vCPUs (AMD EPYC).", "r²SCAN single point (8 atoms, 768 k-points): 16 s on 4 vCPUs (AMD EPYC).", "Together these used 17 vCPU-minutes."]}}